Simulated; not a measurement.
{"formula": "V2Pd8Sn", "space_group": "C2/m", "property": "plasma frequency and Fermi velocity", "method": {"name": "r²SCAN", "program": "The DFT code and BoltzTraP2 26.3.1", "known_error": "In our tests on 28 metals, its plasma frequencies missed the measured ones by 13% in the median and were mostly too high, most of all in the magnets Fe and FeSn, at 1.7 and 2.6 times the measured."}, "notes": ["BoltzTraP2 interpolated the bands from 15542 irreducible k-points. The sums over the Fermi surface are at 300 K, without spin–orbit coupling. The plasma frequency is Drude's, unscreened. All electrons are taken to have one mean free path λ, which isn't calculated. Correlations that make electrons heavier are left out.", "These are the figures of the magnetic order that is given, and can change much with that order.", "The remaining notes are on the crystal's structure and ground state.", "A non-collinear magnetic order, of which none was calculated, may be lower.", "r²SCAN can give a metal moments that are too large, or that the real one lacks, and can choose the wrong order."], "structure": {"cell": {"a": 14.097, "b": 3.968, "c": 6.161, "beta": 104.42}, "sites": [["V", "4i", 0.2751, 0, 0.3551], ["Pd", "4i", 0.0979, 0, 0.4632], ["Pd", "4i", 0.182, 0, 0.9176], ["Pd", "4i", 0.3525, 0, 0.7948], ["Pd", "4i", 0.4541, 0, 0.2696], ["Sn", "2a", 0, 0, 0]], "relaxed_in": "r²SCAN", "starting_structure": "a calculated one from the Alexandria database"}, "values": {"plasma_frequency_eV": 2.27, "rms_fermi_velocity_1e5_m_per_s": 1.99, "resistivity_times_mean_free_path_1e-16_ohm_m2": 21.3, "lowest_plasma_frequency_eV": 2.08, "highest_plasma_frequency_eV": 2.42, "resistivity_times_mean_free_path_along_best_axis_1e-16_ohm_m2": 19.1, "resistivity_times_mean_free_path_along_worst_axis_1e-16_ohm_m2": 24.9}, "ground_state": {"method": "r²SCAN", "program": "dft", "energy_above_hull_meV_per_atom": 41, "magnetic_order": "antiferromagnetic"}, "notes_on_the_results": {"notes": ["The plasma frequency is 2.42 eV along b, 2.30 at 3° from c and 2.08 at 3° from the normal to the bc plane, with a root mean square of 2.27. On their own k-mesh, these sums have 0.75 states per eV and atom at the Fermi level.", "The resistivity times λ is 19.1 × 10⁻¹⁶ Ω m² along b, 20.7 at 5° from the normal to the ab plane and 24.9 at 5° from a, with a harmonic mean of 21.3."]}, "run_times": {"this_property": ["r²SCAN single point with band energies, 118 runs (22 atoms, 320 k-points, spin-polarised): from 99 s (bands at 160 k-points) to 8.1 min (bands at 255 k-points) on 16 vCPUs, summing to 5.8 h.", "BoltzTraP2, band interpolation and Boltzmann transport, 4 runs (22 atoms, 22 bands): from 4 s (128 irreducible k-points) to 40 s (2,702 irreducible k-points) on 4 vCPUs (Intel Xeon), summing to 55 s.", "BoltzTraP2, band interpolation and Boltzmann transport, 2 runs (22 atoms, 22 bands): 2.2 min (7,338 irreducible k-points) and 14 min (15,542 irreducible k-points) on 32 vCPUs (Intel Xeon).", "Together these used 101 vCPU-hours."]}}